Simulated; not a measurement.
{"formula": "LiMnSb", "space_group": "P4/nmm", "property": "orbital make-up of the electronic states", "method": {"name": "r²SCAN, with Löwdin's projections of the states", "program": "our DFT code", "known_error": "In our tests on 61 crystals, our DFT code and VASP agreed within 0.05 eV on a centre and 1 point on a share nine times in ten, but another choice of orbitals often changes a share by 10 to 60% of itself, and typically moves a centre by 0.1 eV, or by 0.3 for an early metal's d and 0.7 for a metal's p."}, "notes": ["Our DFT code projects the states on free atoms' orbitals, made orthogonal by Löwdin's method, and our own script averages over energy, so counts and shares are approximate.", "A shell's centre is the mean energy of the middle 80% of its filled states, over all its element's atoms, and its marks are the means around their 10% and 90% points. Its count includes its share of the bonds, so a formally empty shell has one too.", "Energies are from the valence-band top, and states are counted down to −12 eV, or −17 for Sb 5s and Sb 5p. A shell may have gaps between its marks, so its centre is a mean and needn't be a level. Weight in a distant band can pull a mark far out, and the centre too.", "The shares of the highest filled and the lowest empty state are means over any states that are degenerate with them. Those within 0.3 eV can differ, since a flatter band nearby can outweigh that state.", "The rest of the states lies in shells that aren't named, such as most elements' outer s, or in no orbital, as between the atoms. At the lowest empty state it is so large that the named shells are a poor description. Most metals' empty p shells aren't projected on, so their neighbours' counts and shares take in part of that weight.", "These states are calculated without spin–orbit coupling, which would split Sb 5p.", "The remaining notes are on the crystal's structure and ground state.", "r²SCAN can choose the wrong magnetic order, or give one to a crystal that really has none."], "caution": "The crystal's structure or ground state is in some doubt; see the notes after the results.", "structure": {"origin_choice": 2, "cell": {"a": 4.522, "c": 6.615}, "sites": [["Li", "2a", 0.75, 0.25, 0], ["Mn", "2b", 0.75, 0.25, 0.5], ["Sb", "2c", 0.25, 0.25, 0.2597]], "relaxed_in": "r²SCAN", "starting_structure": "a calculated one from the Materials Project"}, "values": {"filled_shells": {"Mn 3d": {"electrons_per_atom": 5.5, "centre_eV": -3.3, "lower_mark_eV": -4.1, "upper_mark_eV": -1.4}, "Sb 5s": {"electrons_per_atom": 1.7, "centre_eV": -9.33, "lower_mark_eV": -9.9, "upper_mark_eV": -6.7}, "Sb 5p": {"electrons_per_atom": 4.6, "centre_eV": -2.34, "lower_mark_eV": -4.2, "upper_mark_eV": -0.8}}, "shares_within_0.3_eV_of_the_valence_band_top_percent": {"Sb 5p": 62, "Mn 3d": 34, "the rest": 4}, "shares_within_0.3_eV_of_the_conduction_band_bottom_percent": {"Mn 3d": 64, "Sb 5p": 1, "the rest": 34}, "shares_of_the_highest_filled_state_percent": {"Sb 5p": 61, "Mn 3d": 36, "the rest": 3}, "shares_of_the_lowest_empty_state_percent": {"Mn 3d": 56, "the rest": 44}}, "ground_state": {"method": "r²SCAN", "program": "our DFT code", "energy_above_hull_meV_per_atom": 20, "magnetic_order": "antiferromagnetic"}, "notes_on_the_results": {"notes": ["The remaining notes are on the crystal's structure and ground state.", "The crystal lies 20 meV per atom above another structure of this formula, one from our own calculations in space group P4/nmm too but with its atoms arranged differently.", "Without a U, the gap in r²SCAN of a compound with moments on an open d shell can be several times too narrow."]}, "run_times": {"this_property": ["Our DFT code, r²SCAN single point with density of states (12 atoms, 147 k-points, 720-point k-mesh for the density of states, spin-polarised): 18 s on 16 vCPUs (Intel Xeon)."]}}